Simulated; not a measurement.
{"formula": "Ba2InGaS5", "space_group": "Cmc2_1", "property": "Seebeck coefficient against doping and temperature", "of": {"carriers": "holes"}, "method": {"name": "Boltzmann equation at a constant relaxation time, on r²SCAN's bands with spin–orbit coupling and without rVV10", "program": "The DFT code and BoltzTraP2 26.3.1", "known_error": "In our only tests with gaps over 1 eV in r²SCAN, on three oxides and TiCoSb, whose gaps reach 2.2 eV, it fell short of all 14 measured coefficients, typically by a third. Our checks add no k-points between the lines that a note describes, so a value can occasionally be off by several times what they show, above all where many bands cross near an edge, as in a supercell."}, "notes": ["Each mass is that of one parabolic band with as many holes and the same conductivity or Seebeck coefficient.", "While one sign of carrier conducts, the coefficient depends on how the relaxation time changes with energy, and not on its length. The second set of values has scattering in proportion to the density of states, which in doped crystals missed measurements by more, nearly always falling short, and sometimes had the wrong sign.", "The highest power factor is sought among the dopings of 10¹⁷ to 10²¹ per cm³ that give the coefficient the carriers' own sign, and leave the Fermi level within 0.5 eV of the gap.", "Doping only moves the Fermi level in the static crystal's bands, which is crude at 10²¹ per cm³. Phonon drag and polarons are left out, and whether the crystal can be so doped or so heated isn't calculated.", "The remaining notes are on the crystal's structure and ground state.", "The gap in r²SCAN+rVV10 is typically 20 to 30% too narrow, by our tests."], "caution": "Some of these results are doubtful; see the notes after them.", "structure": {"cell": {"a": 3.963, "b": 18.193, "c": 12.611}, "sites": [["Ba", "4a", 0, 0.1166, 0], ["Ba", "4a", 0, 0.1289, 0.3721], ["In", "4a", 0, 0.215, 0.659], ["Ga", "4a", 0, 0.4383, 0.2477], ["S", "4a", 0, 0.052, 0.6467], ["S", "4a", 0, 0.2899, 0.0249], ["S", "4a", 0, 0.3157, 0.3016], ["S", "4a", 0, 0.3512, 0.6839], ["S", "4a", 0, 0.4989, 0.4009]], "relaxed_in": "r²SCAN+rVV10", "starting_structure": "a calculated one from the Alexandria database"}, "values": {"net_doping_per_cm3": [1e+18, 1e+19, 1e+20, 1e+21], "seebeck_coefficient_microvolt_per_K": {"300 K": [538, 342, 164, 56], "600 K": [653, 456, 264, 111], "900 K": [725, 527, 332, 159]}, "seebeck_coefficient_with_scattering_by_density_of_states_microvolt_per_K": {"300 K": [467, 272, 96, -4], "600 K": [570, 372, 180, 27], "900 K": [637, 439, 243, 69]}, "seebeck_coefficient_by_axis_microvolt_per_K": {"a": {"300 K": [531, 335, 158, 59], "600 K": [651, 453, 263, 116], "900 K": [727, 529, 334, 163]}, "b": {"300 K": [548, 352, 171, 63], "600 K": [658, 460, 268, 112], "900 K": [725, 527, 332, 155]}, "c": {"300 K": [554, 358, 179, 42], "600 K": [657, 459, 266, null], "900 K": [721, 523, 327, null]}}, "conductivity_over_relaxation_time_1e18_per_ohm_m_s": {"300 K": [0.02, 0.2, 1.7, 9.6], "600 K": [0.013, 0.13, 1.2, 8.0], "900 K": [0.0087, 0.087, 0.84, 6.6]}, "conductivity_over_relaxation_time_by_axis_1e18_per_ohm_m_s": {"a": {"300 K": [0.039, 0.38, 3.3, 17], "600 K": [0.024, 0.24, 2.2, 15], "900 K": [0.016, 0.16, 1.6, 12]}, "b": {"300 K": [0.0089, 0.088, 0.81, 4.6], "600 K": [0.006, 0.06, 0.57, 4.0], "900 K": [0.0042, 0.042, 0.4, 3.2]}, "c": {"300 K": [0.012, 0.12, 1.1, 6.8], "600 K": [0.0083, 0.082, 0.78, null], "900 K": [0.0057, 0.056, 0.55, null]}}, "undoped_seebeck_coefficient_microvolt_per_K": {"900 K": -836}, "undoped_seebeck_coefficient_with_scattering_by_density_of_states_microvolt_per_K": {"900 K": -1061}, "undoped_seebeck_coefficient_by_axis_microvolt_per_K": {"a": {"900 K": -947}, "b": {"900 K": 778}, "c": {"900 K": -554}}, "undoped_conductivity_over_relaxation_time_1e18_per_ohm_m_s": {"900 K": 3.2e-05}, "undoped_conductivity_over_relaxation_time_by_axis_1e18_per_ohm_m_s": {"a": {"900 K": 7.9e-05}, "b": {"900 K": 3.2e-06}, "c": {"900 K": 1.3e-05}}, "undoped_carriers_of_each_sign_per_cm3": {"900 K": 590000000000000.0}, "fermi_level_below_the_valence_band_top_eV": {"300 K": [-0.1, -0.04, 0.03, 0.16], "600 K": [-0.27, -0.15, -0.03, 0.13], "900 K": [-0.48, -0.3, -0.12, 0.09]}, "conductivity_mass_in_electron_masses": {"300 K": [1.4, 1.4, 1.6, 2.9], "600 K": [2.2, 2.2, 2.4, 3.5], "900 K": [3.2, 3.2, 3.4, 4.3]}, "seebeck_mass_in_electron_masses": {"300 K": [1.4, 1.4, 1.5, 1.9], "600 K": [1.7, 1.7, 1.8, 2.1], "900 K": [2.0, 2.0, 2.0, 2.2]}, "highest_power_factor_over_relaxation_time_1e10_W_per_m_K2_s": {"300 K": 4.7, "600 K": 11, "900 K": 17}, "doping_at_that_power_factor_per_cm3": {"300 K": 1e+20, "600 K": 4e+20, "900 K": 9e+20}, "seebeck_coefficient_at_that_power_factor_microvolt_per_K": {"300 K": 147, "600 K": 157, "900 K": 164}, "gap_of_these_bands_eV": 2.02}, "ground_state": {"method": "r²SCAN+rVV10", "program": "dft", "energy_above_hull_meV_per_atom": 29, "magnetic_order": "none"}, "notes_on_the_results": {"notes": ["The bands have a gap of 2.02 eV, against a gap of 2.04 eV without spin–orbit coupling.", "The sums count the calculated bands' states within 1.2 eV of the band edges, with BoltzTraP2's limit on the Fermi function's argument (fd._FD_XMAX) set to 60. For the second set, our script finds the mean squared velocity at each energy in bins of 0.005 meV, on up to eight randomly shifted k-meshes.", "BoltzTraP2 interpolated the bands from 432 k-points that symmetry leaves distinct, and misses further points near the edges by about 1 meV. The crystal's lattice planes lie up to 12.6 Å apart, so each k-point near a band edge was put on a line of 16 across the zone, at right angles to those planes. As a check, the sums were repeated with lines of half as many, and with a Fourier series that is smoother from one line to the next, each time with other random shifts. That changes the given tables of Seebeck coefficients and conductivities by 5% or less, with a coefficient's size taken as at least 86 μV/K and at most 500. Any that it changes by over 5%, or doesn't give, is null, as is an axis's coefficient wherever its conductivity is. So is any mass or power factor that rests on one, or itself changes by over 10%, or whose best doping isn't settled.", "The undoped values hang on the gap, and the coefficient above all on the assumption that electrons and holes have the same relaxation time. At 900 K they hold only for a perfect crystal, since a real one's defects can outnumber so few carriers. At 300 and 600 K so few carriers cross the gap that they aren't given.", "The values without an axis are for grains of all orientations side by side. It can conduct under 5% as well along b as it does at best, so the coefficient there is of little use."]}, "run_times": {"this_property": ["r²SCAN single point, 2 runs (18 atoms): 15 s (20 k-points) and 39 s (80 k-points) on 4 vCPUs (AMD EPYC).", "r²SCAN single point with band energies (18 atoms, 20 k-points, bands at 48 k-points): 24 s on 16 vCPUs (AMD EPYC).", "r²SCAN single point with band energies (18 atoms, 20 k-points, bands at 8 k-points): 23 s on 4 vCPUs (AMD EPYC).", "r²SCAN+SOC single point with band energies, 3 runs (18 atoms, 20 k-points): from 48 s (bands at 26 k-points) to 97 s (bands at 92 k-points) on 16 vCPUs (Intel Xeon), summing to 3.4 min.", "r²SCAN+SOC single point with band energies, 2 runs (18 atoms, 20 k-points, bands at 150 k-points): 3.0 to 11 min each on 16 vCPUs (Intel Xeon).", "BoltzTraP2, band interpolation and Boltzmann transport, 3 runs (18 atoms, 36 bands): from 21 s (224 irreducible k-points) to 24 s (432 irreducible k-points) on 4 vCPUs, summing to 67 s.", "Together these used 4.8 vCPU-hours."]}}